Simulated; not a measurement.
{"formula": "Hf2Au", "space_group": "I4/mmm", "property": "relaxed structure and ground state", "method": {"name": "revPBE+D3", "program": "dft", "in_general": "The crystal is relaxed with density functional theory in a plane-wave PAW code, using revPBE+D3, with spin. That is revPBE, a GGA functional, with the D3(BJ) correction for dispersion forces. DFT starts from a learned potential's guess (PET-MAD or PET-OMat) where that lies near the starting structure, and from the starting structure too where the guess goes far. A few collinear magnetic orders are tried wherever a moment survives, and the relaxation keeps the starting symmetry unless such an order lowers it. All this is at 0 K, for perfectly ordered crystals, without zero-point energy, spin–orbit coupling or a Hubbard U."}, "structure": {"cell": {"a": 3.202, "c": 11.616}, "sites": [["Hf", "4e", 0, 0, 0.3374], ["Au", "2a", 0, 0, 0]], "relaxed_in": "revPBE+D3", "starting_structure": "a measured one from the Crystallography Open Database", "before_relaxation": {"space_group": "I4/mmm", "cell": {"a": 3.231, "c": 11.606}, "sites": [["Hf", "4e", 0, 0, 0.34], ["Au", "2a", 0, 0, 0]]}}, "values": {"volume_Å3_per_atom": 19.85, "density_g_per_cm3": 15.45, "formation_energy_eV_per_atom": -0.431, "band_gap_eV": 0.0, "magnetic_order": "none"}, "measured": ["Measured at an unlisted temperature: a = 3.231 Å and c = 11.606 Å (Transactions of the Metallurgical Society of AIME 224, 195, 1962; COD 1510176). The relaxed volume is 1.7% smaller. In the measured cell, the relaxed fractional coordinates put every atom within 0.03 Å of its measured place."], "notes_on_the_results": {"notes": ["Relaxed Hf₂Au: space group I4/mmm, 3 atoms in the primitive cell, 19.85 Å³ per atom, 15.45 g/cm³", "Neighbours: Hf has 4 Au at 2.95 Å and 9 Hf (4 at 3.04, 4 at 3.20 and 1 at 3.78 Å). Au has 8 Hf at 2.95 Å and 4 Au at 3.20 Å [cuboctahedron].", "Formation energy: −0.431 eV per atom, from hcp Hf (space group P6_3/mmc) and fcc Au (space group Fm-3m).", "Magnetism: no moments. No lower state came from starting with parallel spins.", "Band gap (revPBE+D3): none, so it is a metal. The density of states at the Fermi level, averaged over about 0.1 eV, is 0.36 per eV per atom."]}, "run_times": {"this_calculation": ["revPBE+D3 single point, 4 runs (3 atoms): from 4 s (512 k-points, light settings) to 5 s (512 k-points, spin-polarised, light settings) on 4 vCPUs (AMD EPYC), summing to 19 s.", "revPBE+D3 relaxation, 2 runs (3 atoms, 5 steps): 8 s (800 k-points) and 18 s (3,888 k-points) on 4 vCPUs (AMD EPYC).", "revPBE+D3 single point with band energies (3 atoms, 800 k-points, bands at 278 k-points): 8 s on 4 vCPUs (AMD EPYC).", "s-dftd3, D3 dispersion energies at several volumes (3 atoms): 1 s on 4 vCPUs (Intel Xeon).", "Together these used 3.6 vCPU-minutes."]}}